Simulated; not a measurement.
{"formula": "Ti8MoSi2", "space_group": "C2/m", "property": "electric field gradients and quadrupole couplings", "method": {"name": "r²SCAN", "program": "dft", "known_error": "In our tests on 74 crystals, 83 quadrupole couplings of various elements lay typically 10% from the measured ones, and within 25% four times in five, though small ones can be far off."}, "notes": ["The gradients are for atoms at rest. Vzz is the tensor's principal value of largest size. A coupling is the size of eQVzz/h, for the isotope's tabulated quadrupole moment Q (Stone, IAEA, INDC(NDS)-0833, 2021). A site's number counts its element's sites in the structure's order."], "caution": "Some of these results are doubtful; see the notes after them.", "structure": {"cell": {"a": 14.854, "b": 3.909, "c": 6.72, "beta": 113.42}, "sites": [["Ti", "4i", 0.088, 0, 0.4608], ["Ti", "4i", 0.1749, 0, 0.9278], ["Ti", "4i", 0.318, 0, 0.722], ["Ti", "4i", 0.4656, 0, 0.2084], ["Mo", "2a", 0, 0, 0], ["Si", "4i", 0.3075, 0, 0.3248]], "relaxed_in": "r²SCAN", "starting_structure": "a calculated one from the Alexandria database"}, "values": {"sites": {"Ti1": {"Vzz_1e21_V_per_m2": -2.81, "asymmetry": 0.31, "Vzz_axis": "at 53° to its shortest bond (to Si)", "isotope": "49Ti", "quadrupole_coupling_size_MHz": 16.8, "highest_NQR_line_MHz": 3.56}, "Ti2": {"Vzz_1e21_V_per_m2": -1.82, "asymmetry": 0.11, "Vzz_axis": "along c", "isotope": "49Ti", "quadrupole_coupling_size_MHz": 10.9, "highest_NQR_line_MHz": 2.33}, "Ti3": {"Vzz_1e21_V_per_m2": -3.45, "asymmetry": 0.99, "isotope": "49Ti", "quadrupole_coupling_size_MHz": 20.6, "highest_NQR_line_MHz": 3.95}, "Ti4": {"Vzz_1e21_V_per_m2": -2.02, "asymmetry": 0.52, "Vzz_axis": "at 52° to its shortest bond (to Mo)", "isotope": "49Ti", "quadrupole_coupling_size_MHz": 12.1, "highest_NQR_line_MHz": 2.51}, "Mo": {"Vzz_1e21_V_per_m2": -12.6, "asymmetry": 0.19, "isotope": "95Mo", "quadrupole_coupling_size_MHz": 6.7, "highest_NQR_line_MHz": 2.0}, "Si": {"Vzz_1e21_V_per_m2": 1.74, "asymmetry": 0.5}}}, "ground_state": {"method": "r²SCAN", "program": "dft", "energy_above_hull_meV_per_atom": 110, "magnetic_order": "none"}, "notes_on_the_results": {"notes": ["At Mo and Si, a coarser mesh of k-points may change the gradient by up to a quarter, or by 0.04 × 10²¹ V/m² where it is small.", "Where the asymmetry is near 1, Vzz's sign and axis say little."]}, "run_times": {"this_property": ["r²SCAN single point with electric field gradients, 2 runs (11 atoms): 13 s (1,024 k-points) and 18 s (512 k-points) on 16 vCPUs."]}}